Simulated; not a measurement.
{"step": "Al(C2H5)3* + TiCpCl3* → Al(C2H5)3Cl* + TiCpCl2*", "abbreviations": {"Cp": "cyclopentadienyl, C5H5"}, "face": "γ-TiAl(110)", "about": "Part of a network of reactions for the thermal atomic layer deposition of TiAl on itself. The slab was cut from the crystal at rev-vdW-DF2's lattice (a = 2.808, c = 4.064 Å), and is 8.4 Å thick, with its lowest 57% of atoms held and Al outermost. Its indices are those of the usual four-atom cell, whose a is √2 times that one. In rev-vdW-DF2 it had the lowest surface energy, by only 1 to 3%, of 8 endings of 5 low-index faces that aren't polar, each in its smallest cell, at chemical potentials midway between those of the film's equilibria with its two neighbouring solids. In rev-vdW-DF2's tests of this slab with Cl, CO and an adatom, a finer k-mesh than the energies' moved an energy of adsorption by up to 0.02 eV (1.3%), a wider cell (where the site was the same) by 0.02 eV (1.4%), and more held layers by 0.09 eV (6.0%), where the percentages are of those energies' mean size. The film is taken to be this form of the crystal, though it may grow in another, or be amorphous. The clean slab has no moment in rev-vdW-DF2, but r²SCAN+rVV10 has a magnetic state that is 5 meV an atom lower, which isn't used.", "method": "Plane-wave PAW DFT in our DFT code. rev-vdW-DF2 made the structures and vibrations, from starts that learned potentials proposed, and r²SCAN+rVV10, optB88-vdW and RPBE are single points on those structures. optB88-vdW is close kin to rev-vdW-DF2, so their agreement shows little, and RPBE has no dispersion, so it binds large fragments too weakly. A star marks what is adsorbed. Each fragment is alone in its cell on a clean face, where a film that grows is crowded and rough. Energies are electronic, with no zero-point energy unless they say so. The slab is Al64Ti48, with its lowest 64 atoms held, in a cell of 1.83 nm² by 27.5 Å, with a dipole correction. Its k-mesh is 2×2 shifted for structures and 2×2 shifted for energies, which are extrapolated from a Gaussian smearing of 0.2 eV. Each energy had a search for lower electronic states. rev-vdW-DF2's also tested for a magnet, and the other methods have spin only where it found one. Wavenumbers are with the slab held still, so by the reduced mass the stretch of a bond to one of its atoms is too low, by up to about half where that atom is much the lighter. Reactants and products are each at their lowest found, and apart, from runs that aren't among those timed here. For a metal complex that any cycle doses, a whole silane, H2, O2, O3 and N2O, that is only among the forms in which it lands from the gas. Atoms count as bonded within 1.22 times the sum of their covalent radii plus 0.1 Å, and hollows of different stacking aren't told apart.", "search": "The learned potential PET-MAD began 36 scans and 80 guesses with the bonds half made, and refined the lowest. Another learned potential climbed from 32 copies of the lowest tops. DFT tried 1 of the lowest paths, and a lower one may exist. Moves between sites and conformers are taken to be faster than the step. One calculator jumped between all these structures, which is the likely cause of any warning on its trajectory's energy.", "known_errors": ["Against 15 barriers of small molecules on Ru, Rh, Ir and NiAl, derived from measurements (three are those of functionals that match molecular beams, one of them RPBE), the mean absolute error was 0.41 eV (46% of the mean size) in rev-vdW-DF2, 0.50 (55%) in r²SCAN+rVV10, 0.35 (39%) in optB88-vdW and 0.16 (18%) in RPBE. On average rev-vdW-DF2 put the 7 from the gas 0.56 eV (77%) too low, the 5 splittings on the surface 0.29 eV (31%) too low and the 3 recombinations 0.28 eV (22%) too high. In rev-vdW-DF2, 29 differences between them of over 0.2 eV (0.87 on average) were 58% off, and 86% had the right sign. So rev-vdW-DF2 missed our pass mark (0.2 eV and 25%, with differences under 50% off and 85% right in sign). RPBE met it. Trends between faces are barely tested. No measured case had a halogen, a precursor or a large ligand, or was on Mo or a silicide.", "In all 26 whole reactions that were checked against tabulated enthalpies (of metal halides, carbonyls and RuO₄), all four methods put the way from the gaseous precursor to the film too far uphill, by a mean 1.6 to 1.9 eV a molecule (47% to 57% of the mean size). Their spread doesn't show this error, and how it's shared among the steps is unknown.", "A random 162 steps were searched again on PET-MAD alone, about three times as hard and from another seed. In rev-vdW-DF2 its top was over 0.1 eV lower (about 14% of a typical barrier) in 24, and that much higher in 11. Only 10 of the lower ones were converged saddles that lead to the products, and those were at most 0.5 eV lower.", "As a test of the program alone, VASP made r²SCAN+rVV10 single points on the same structures for 1099 steps of smaller fragments without spin. Its barriers differed from our DFT code's by a mean 0.004 eV (0.6% of their mean size), and by at most 0.03."], "outcome": "On the lowest proposed path DFT couldn't converge this step's saddle, so the barrier is only an estimate, which may be too high or too low. The top is no stationary point: DFT relaxed it with its reacting coordinates held where PET-MAD's path was highest, and with springs on any other bond within the adsorbate that was about to part. ", "reaction_energy_eV": {"rev-vdW-DF2": -0.84, "r²SCAN+rVV10": -0.78, "optB88-vdW": -0.87, "RPBE": -0.7, "range": "0.17 eV, 21% of their mean size (0.09 eV without RPBE)", "signs": "agree"}, "in_rev-vdW-DF2": {"apart": {"Al(C2H5)3*": "Al to 2 Al and 1 Ti; C to 1 Al (×2)", "TiCpCl3*": "Cl to 1 Al (×2)", "Al(C2H5)3Cl*": "C to 1 Al; Cl to 1 Al", "TiCpCl2*": "Ti to 4 Al and 1 Ti; Cl to 1 Al (×2)"}, "at_the_top": {"bonds_to_the_slab_Å": {"Al1–Al(s)": [2.6, 3.17], "Al1–Ti(s)": [3.29], "C9–Al(s)": [2.13], "Ti23–Al(s)": [2.81, 3.15, 3.23], "Ti23–Ti(s)": [3.28], "Cl34–Al(s)": [2.26], "Cl35–Al(s)": [2.34], "Cl36–Al(s)": [2.26]}, "own_bonds_Å": {"Al1–C2": 2.0, "C2–C5": 1.53, "Al1–C9": 2.42, "C9–C12": 1.54, "Al1–C16": 2.01, "C16–C19": 1.53, "Ti23–C24": 2.4, "Ti23–C26": 2.42, "C24–C26": 1.41, "Ti23–C28": 2.45, "C26–C28": 1.42, "Ti23–C30": 2.39, "C28–C30": 1.41, "Ti23–C32": 2.36, "C24–C32": 1.42, "C30–C32": 1.43, "Ti23–Cl34": 2.6, "Ti23–Cl35": 2.51}, "bader_charge_e": -1.99, "bader_charges_e": {"Al1": 1.68, "C2": -0.61, "C5": 0.04, "C9": -0.74, "C12": 0.03, "C16": -0.61, "C19": 0.03, "Ti23": 1.41, "C24": -0.12, "C26": -0.13, "C28": -0.09, "C30": -0.17, "C32": -0.21, "Cl34": -0.79, "Cl35": -0.78, "Cl36": -0.81}, "work_function_eV": {"clean": 4.27, "with_it": 4.23}, "d_band_centre_of_the_bonded_atoms_when_clean_eV": 1.13, "moment_of_the_cell_μB": 0.11, "largest_move_of_a_slab_atom_Å": 0.53, "structure_Å": "Al1 0.00 0.00 1.93; C2 -1.55 0.70 2.99; H3 -1.56 0.09 3.91; H4 -2.44 0.40 2.41; C5 -1.69 2.17 3.38; H6 -2.67 2.38 3.86; H7 -1.63 2.85 2.51; H8 -0.91 2.49 4.08; C9 1.47 1.87 2.38; H10 2.50 1.48 2.41; H11 0.97 1.34 3.22; C12 1.48 3.35 2.80; H13 2.29 3.90 2.28; H14 1.67 3.46 3.88; H15 0.54 3.88 2.57; C16 1.28 -1.25 2.86; H17 2.32 -0.92 2.66; H18 1.21 -2.26 2.44; C19 1.04 -1.29 4.38; H20 1.10 -0.29 4.84; H21 1.76 -1.94 4.90; H22 0.03 -1.69 4.61; Ti23 -4.74 -2.74 2.05; C24 -4.10 -1.41 3.93; H25 -3.06 -1.32 4.21; C26 -5.02 -2.36 4.42; H27 -4.80 -3.16 5.13; C28 -6.28 -2.09 3.84; H29 -7.20 -2.62 4.04; C30 -6.14 -1.02 2.93; H31 -6.92 -0.58 2.32; C32 -4.78 -0.58 2.99; H33 -4.39 0.34 2.56; Cl34 -6.81 -4.31 2.16; Cl35 -3.80 -5.01 2.56; Cl36 -1.69 -2.58 2.37; Ti(s) 0.64 -0.98 -1.14; Al(s) -1.73 -2.00 0.18; Al(s) 1.03 1.74 0.30; Ti(s) -4.10 -2.82 -1.17; Al(s) -3.92 -0.32 0.07; Al(s) -6.48 -3.64 0.03; Al(s) -3.99 -5.19 0.23"}}, "notes": ["TiCpCl3* is taken as it lands from the gas, with no full bond from its Ti to the slab. A form with one may be much lower, and may be the one in which it lands on another face.", "Whatever has over nine atoms other than H is in a wider cell than the rest. Each energy is taken against its own cell's clean slab."], "doubts": ["Some of these results are doubtful; see the notes after them."], "notes_on_the_results": {"doubts": ["TiCpCl3* has a moment, but r²SCAN+rVV10 would make the whole slab a magnet. So that method ran without spin, and its energy includes rev-vdW-DF2's change with spin, of -0.10 eV.", "TiCpCl3* has a moment in RPBE that differs from rev-vdW-DF2's by over 2 μB, so that energy may include the slab's own magnetism.", "TiCpCl2* has a moment, but r²SCAN+rVV10 would make the whole slab a magnet. So that method ran without spin, and its energy includes rev-vdW-DF2's change with spin, of -0.02 eV.", "TiCpCl2* has a moment in RPBE that differs from rev-vdW-DF2's by over 2 μB, so that energy may include the slab's own magnetism.", "The top has a moment, but r²SCAN+rVV10 would make the whole slab a magnet. So that method ran without spin, and its energy includes rev-vdW-DF2's change with spin, of -0.00 eV.", "The top has a moment in RPBE that differs from rev-vdW-DF2's by over 2 μB, so that energy may include the slab's own magnetism."]}, "run_times": ["a search for a fragment's poses with the learned potential PET-MAD (134 atoms): 4,304 s on 16 vCPUs (Intel Xeon).", "a search for a step's saddles with the learned potential PET-MAD (148 atoms): 2,851 s on 16 vCPUs (AMD EPYC).", "rev-vdW-DF2 search for a saddle and its ends in our DFT code, with the learned potential PET-MAD choosing the steps (148 atoms): 2,622 s on 16 vCPUs (AMD EPYC).", "rev-vdW-DF2 relaxation of a slab in our DFT code (112 atoms): 58 s on 16 vCPUs (AMD EPYC).", "rev-vdW-DF2 single point on a slab in our DFT code, with a search for lower electronic states, 4 runs (112 to 148 atoms): 32 to 1,468 s each on 16 vCPUs (AMD EPYC, Intel Xeon).", "r²SCAN+rVV10 single point on a slab in our DFT code, with a search for lower electronic states, 2 runs (112 to 148 atoms): 96 to 548 s each on 16 vCPUs (AMD EPYC, Intel Xeon).", "optB88-vdW single point on a slab in our DFT code, with a search for lower electronic states, 2 runs (112 to 148 atoms): 53 to 1,079 s each on 16 vCPUs (AMD EPYC, Intel Xeon).", "RPBE single point on a slab in our DFT code, with a search for lower electronic states, 2 runs (112 to 148 atoms): 35 to 2,798 s each on 16 vCPUs (AMD EPYC, Intel Xeon).", "searches for saddles and their ends with a learned potential, and not DFT (148 atoms): 57 s on one shared H100.", "rev-vdW-DF2 force constants of an adsorbate by finite differences in our DFT code, 6 runs (148 atoms): 1,840 to 5,809 s each on 16 vCPUs (AMD EPYC, Intel Xeon)."]}